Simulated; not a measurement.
{"formula": "Rb3CeSc2S6", "space_group": "C2/m", "property": "electric field gradients and quadrupole couplings", "method": {"name": "r²SCAN+rVV10", "program": "dft", "known_error": "In our tests on 74 crystals, none a known magnet or with a U, 83 quadrupole couplings lay typically 10% from the measured ones, but small ones can be far off, and in four salts with nearly degenerate d orbitals Fe's Mössbauer splittings were mostly 1.6 to 3 times too large."}, "notes": ["The gradients are for atoms at rest. Vzz is the tensor's principal value of largest size. A coupling is the size of eQVzz/h, for the isotope's tabulated quadrupole moment Q (Stone, IAEA, INDC(NDS)-0833, 2021). A site's number counts its element's sites in the structure's order.", "Spin–orbit coupling is left out, which can move the gradients at and beside Ce. In our tests it moved some heavy elements' by next to nothing, and Bi's in Bi₂Se₃ by over half.", "The gradients are those of the magnetic state, whose order, uneven filling of the orbitals or slight distortion can give a site a gradient or an asymmetry that the structure's symmetry forbids. Where it makes a site's atoms differ, the largest is given. An NQR line leaves out the hyperfine field of that order, which would split it.", "The remaining notes are on the crystal's structure and ground state.", "r²SCAN leaves the 4f electron of trivalent Ce at the Fermi level, which can make an insulator a metal. A partly filled 4f shell has several states in r²SCAN, and a calculation can end in one that is up to 0.1 eV per atom above the lowest.", "Beside the open 4f shell of trivalent Ce, Eu or Yb, the gap in r²SCAN+rVV10 usually opens at the 4f levels, and was 4 to 8 times too narrow in our tests on five oxides.", "r²SCAN+rVV10 can choose the wrong magnetic order, or give one to a crystal that really has none."], "caution": "The crystal's structure or ground state is in some doubt; see the notes after the results.", "structure": {"cell": {"a": 6.879, "b": 11.914, "c": 7.916, "beta": 106.89}, "sites": [["Rb", "2a", 0, 0, 0], ["Rb", "4g", 0, 0.3378, 0], ["Ce", "2d", 0, 0.5, 0.5], ["Sc", "4h", 0, 0.167, 0.5], ["S", "4i", 0.207, 0, 0.6875], ["S", "8j", 0.241, 0.3222, 0.6892]], "relaxed_in": "r²SCAN+rVV10", "starting_structure": "a calculated one from the Alexandria database"}, "values": {"sites": {"Rb1": {"Vzz_1e21_V_per_m2": -8.36, "asymmetry": 0.07, "isotope": "87Rb", "quadrupole_coupling_size_MHz": 27.0, "highest_NQR_line_MHz": 13.5}, "Rb2": {"Vzz_1e21_V_per_m2": -7.94, "asymmetry": 0.03, "isotope": "87Rb", "quadrupole_coupling_size_MHz": 25.6, "highest_NQR_line_MHz": 12.8}, "Ce": {"Vzz_1e21_V_per_m2": null}, "Sc": {"Vzz_1e21_V_per_m2": 0.58, "asymmetry": 0.14, "Vzz_axis": "at 54° to its shortest bond (to S)", "isotope": "45Sc", "quadrupole_coupling_size_MHz": 3.1, "highest_NQR_line_MHz": 0.663}, "S1": {"Vzz_1e21_V_per_m2": -2.02, "asymmetry": 0.46, "isotope": "33S", "quadrupole_coupling_size_MHz": 3.38, "highest_NQR_line_MHz": 1.75}, "S2": {"Vzz_1e21_V_per_m2": -2.02, "asymmetry": 0.38, "isotope": "33S", "quadrupole_coupling_size_MHz": 3.39, "highest_NQR_line_MHz": 1.73}}}, "ground_state": {"method": "r²SCAN+rVV10", "program": "dft", "energy_above_hull_meV_per_atom": 22, "magnetic_order": "ferromagnetic", "kind_of_order_is_decided_in_this_method": false}, "notes_on_the_results": {"notes": ["In 10²¹ V/m², Vzz comes out as +7.05 (asymmetry 0.06) at Ce. That isn't given as a value, since the f shell may be partly filled, and this calculation can't be relied on for which of its orbitals are filled.", "The remaining notes are on the crystal's structure and ground state.", "The magnetic order is undecided, since the lowest states are too close to rank with confidence."]}, "run_times": {"this_property": ["r²SCAN+rVV10 single point with electric field gradients (12 atoms, 192 k-points, spin-polarised): 38 s on 16 vCPUs (Intel Xeon)."]}}